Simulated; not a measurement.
{"material": "amorphous SiO₂/largely crystalline HfO₂ with an oxide layer of 75% Li and 25% Ba", "family": "dipole layers between amorphous silica and largely crystalline hafnia", "design": {"dopant": "Li", "codopant": "Ba", "share": 25}, "added_cations_1e14_per_cm2": {"Ba": 1.81, "Li": 5.44}, "method": "Learned potentials made this structure. NEP89 quenched the two films, and PET-MAD relaxed them, and then, with every mass set to 25 u, melted the middle of the stack at 5000 K, held it at 3200 K for 4.5 ps, cooled it to 1400 K in 9 ps and then to 100 K, and relaxed it. r²SCAN at 500 eV (PAW, Γ point, dipole correction) then relaxed it for up to 12 steps, towards 0.12 eV/Å. Atoms tagged 0 stayed where the potentials put them, and those tagged 2 moved as one body. The undoped stacks' and crystalline oxides' values were calculated beforehand in the DFT code, with the same PAW files. A threshold shift is the vacuum step of a blank, which is the same stack with a layer of HfO₂, less this stack's.", "check_against_measurements": "This method missed its check: for six elements, differences between mean shifts were 0.32 V off, where 0.25 was allowed and predicting no change gives 0.44. That supports a large change's direction, and not its size. The other quantities are unchecked. No measured shift was compared for Ba. No measured shift was compared for Li.", "limits": "There is no silicon channel, gate metal or fixed charge, and the layer was put at the interface by hand. The potentials have no explicit long-range electrostatics. PET-MAD's energies favour large dipoles more than r²SCAN's do, so it probably exaggerates differences between layers. The slab's free faces can set its gap. The melt's height is fixed by an assumed volume for each oxide, which the added thickness mostly repeats.", "note": "This is one small glass. Its step scatters from glass to glass by 0.6 to 1.2 V, depending on the layer, so only the mean of many is a prediction. A state's shares are as the DFT code divides it among the atoms, and another division would give other shares.", "zero_of_the_shifts": "The blank only adds HfO₂ to HfO₂, which should shift nothing, yet its vacuum step lies 0.26 ± 0.05 V from that of the stack with no layer, for an unknown cause. So the zero of these shifts is unsure by about that much, and those from the blank were mostly more negative than the measured ones.", "threshold_shift_of_all_cells_V": {"mean": -1.077, "standard_error": 0.077, "cells": 126, "mean_from_the_stack_with_no_layer": -0.805}, "r2SCAN": {"vacuum_step_hafnia_less_silica_eV": -0.897, "slab_gap_eV": 3.898, "highest_filled_state_shares": {"O": 0.91, "Si": 0.01, "Hf": 0.06, "Li": 0.02, "Ba": 0.01}, "lowest_empty_state_shares": {"O": 0.55, "Si": 0.31, "Hf": 0.09, "Li": 0.04, "Ba": 0.01}, "threshold_shift_V": -0.662, "largest_force_left_eV_per_angstrom": 0.119, "dopants": {"Ba": {"effective_coordination_number": 5.74, "oxygen_bond_angstrom": 2.716, "share_of_its_oxygens_on_Si": 0.8, "share_of_its_oxygens_on_Hf": 0.4}, "Li": {"effective_coordination_number": 2.96, "oxygen_bond_angstrom": 1.959, "share_of_its_oxygens_on_Si": 0.65, "share_of_its_oxygens_on_Hf": 0.47}}, "Si_O_Si_bridges": 41, "oxygens_on_one_Si": 13, "O_O_bonds": 0}, "structure_from_the_learned_potentials": {"cell_angstrom": [10.5, 10.5, 28.0], "elements": "O O Si O O O O Si Si O O Si O O O Si O O Si Si Si O O Si O O O Si O O Si Si O O O O O Si Si O O O Si Si O O Si O O Si O O O O O O O O O Si O Si Si O O O O Si Si O O Si O Hf O Hf O Hf Hf O O Hf Hf O O O O Hf O O O O O O O Hf O Hf O Hf O Hf O O Hf O O Hf O O O Hf O Hf O O O O O Hf O O O Hf O O O O Hf Hf O Hf Hf Hf O O O Hf O O O O O Hf Li O Li O Li Li Li O O O Ba Ba Li", "tags": "0111010001010011100100100000110011000100101011101110101000011010111101111122111211212222112221121111121221112222222211111211121212211212222112221111111111111", "positions_angstrom": [[2.293, 9.936, 7.205], [9.758, 0.192, 11.618], [6.244, 8.132, 12.054], [1.144, 8.372, 11.805], [10.026, 10.475, 7.41], [7.863, 0.266, 9.908], [7.614, 9.796, 6.101], [3.198, 8.731, 6.611], [0.568, 2.601, 8.678], [3.281, 2.894, 13.059], [9.346, 1.275, 5.313], [4.815, 0.122, 12.213], [1.461, 1.271, 8.686], [9.196, 4.045, 5.445], [5.466, 0.481, 10.761], [6.666, 6.264, 9.735], [6.315, 6.905, 13.022], [6.15, 9.936, 8.257], [1.002, 10.329, 8.104], [10.334, 4.975, 13.989], [3.392, 6.002, 7.487], [3.493, 7.612, 7.763], [9.766, 4.168, 15.272], [0.441, 7.893, 5.81], [5.853, 1.203, 6.295], [0.282, 7.858, 7.452], [1.754, 5.787, 7.553], [6.083, 5.442, 6.752], [6.212, 7.623, 10.43], [3.242, 0.547, 11.947], [0.398, 6.431, 8.262], [9.341, 2.633, 6.234], [7.425, 5.214, 10.56], [3.4, 2.81, 10.431], [2.081, 8.043, 5.538], [0.166, 2.857, 7.136], [4.703, 9.292, 6.129], [2.93, 4.26, 9.776], [6.062, 10.117, 6.64], [10.09, 9.16, 5.229], [2.327, 8.302, 15.25], [6.029, 2.026, 8.756], [2.459, 3.564, 14.296], [9.2, 10.286, 6.005], [0.965, 9.416, 9.461], [1.422, 3.861, 9.225], [0.828, 7.666, 15.345], [9.614, 5.577, 7.667], [9.237, 8.454, 10.411], [2.767, 2.112, 11.742], [9.892, 2.366, 9.808], [6.267, 6.156, 8.195], [1.142, 4.104, 13.51], [4.55, 5.86, 6.286], [0.645, 6.386, 14.402], [10.116, 6.56, 5.298], [7.469, 5.895, 5.979], [5.995, 3.833, 6.756], [8.076, 2.392, 7.214], [6.339, 0.567, 9.434], [5.408, 0.78, 13.526], [9.087, 5.544, 6.09], [10.035, 1.834, 11.376], [3.85, 4.76, 8.456], [4.844, 8.966, 12.246], [0.836, 7.218, 16.943], [2.996, 5.409, 10.84], [0.374, 8.234, 10.439], [6.465, 2.39, 7.238], [9.049, 2.587, 12.32], [0.475, 6.718, 9.815], [8.552, 9.791, 10.985], [6.36, 4.795, 19.179], [8.169, 0.953, 18.59], [4.648, 0.654, 20.761], [8.14, 1.915, 22.34], [10.022, 8.629, 15.33], [1.114, 5.988, 18.628], [3.065, 3.616, 17.081], [6.386, 3.066, 22.769], [2.946, 4.782, 19.054], [6.373, 8.792, 17.138], [9.887, 4.501, 21.238], [10.113, 1.991, 18.28], [4.648, 5.903, 20.756], [9.894, 0.625, 22.714], [1.137, 0.659, 20.757], [4.642, 7.163, 22.338], [1.15, 9.881, 17.253], [4.657, 7.52, 16.917], [9.896, 8.316, 22.767], [8.144, 8.631, 20.954], [4.645, 8.63, 20.949], [6.354, 10.083, 18.933], [9.825, 4.761, 19.036], [4.641, 1.916, 22.34], [6.394, 2.076, 18.983], [4.63, 6.236, 18.663], [8.254, 10.14, 17.129], [6.393, 3.52, 17.595], [8.129, 7.577, 17.067], [1.138, 1.916, 22.339], [7.472, 9.269, 12.112], [1.137, 3.383, 20.948], [1.14, 7.166, 22.334], [2.986, 10.029, 19.092], [2.314, 2.491, 15.516], [9.665, 3.71, 17.177], [6.397, 0.625, 22.712], [4.64, 3.377, 20.946], [2.89, 5.874, 22.7], [9.893, 9.753, 21.241], [8.136, 5.909, 20.757], [2.889, 4.496, 21.235], [8.138, 3.382, 20.95], [1.132, 5.906, 20.754], [2.759, 2.019, 18.385], [3.268, 4.755, 15.055], [6.342, 7.327, 18.838], [9.798, 8.757, 17.481], [2.804, 7.3, 18.661], [2.891, 8.313, 22.766], [1.16, 4.45, 17.253], [4.649, 0.894, 18.566], [9.884, 7.306, 18.941], [6.391, 5.874, 22.713], [6.717, 9.041, 15.274], [6.391, 8.315, 22.771], [2.954, 8.75, 17.222], [6.396, 9.749, 21.243], [8.148, 0.658, 20.759], [1.187, 0.768, 18.682], [8.085, 6.259, 18.676], [6.389, 4.5, 21.24], [7.961, 4.873, 17.198], [9.888, 3.067, 22.767], [2.891, 0.624, 22.708], [8.142, 7.163, 22.342], [2.89, 3.065, 22.765], [4.498, 10.111, 16.969], [9.854, 10.078, 19.145], [1.143, 8.633, 20.944], [9.887, 5.875, 22.71], [2.894, 9.749, 21.24], [4.529, 6.012, 15.678], [9.262, 5.355, 12.903], [4.421, 1.038, 15.257], [4.792, 4.857, 17.158], [1.485, 10.207, 11.678], [8.935, 4.242, 11.402], [8.13, 7.815, 15.037], [4.843, 2.304, 16.927], [7.989, 2.349, 16.969], [1.16, 1.851, 11.678], [2.956, 6.817, 12.774], [7.862, 0.633, 14.407], [7.534, 5.657, 12.562]]}, "structure_after_r2SCAN": {"cell_angstrom": [10.5, 10.5, 28.0], "elements": "O O Si O O O O Si Si O O Si O O O Si O O Si Si Si O O Si O O O Si O O Si Si O O O O O Si Si O O O Si Si O O Si O O Si O O O O O O O O O Si O Si Si O O O O Si Si O O Si O Hf O Hf O Hf Hf O O Hf Hf O O O O Hf O O O O O O O Hf O Hf O Hf O Hf O O Hf O O Hf O O O Hf O Hf O O O O O Hf O O O Hf O O O O Hf Hf O Hf Hf Hf O O O Hf O O O O O Hf Li O Li O Li Li Li O O O Ba Ba Li", "tags": "0111010001010011100100100000110011000100101011101110101000011010111101111122111211212222112221121111121221112222222211111211121212211212222112221111111111111", "positions_angstrom": [[2.293, 9.936, 7.205], [9.634, 0.281, 11.643], [6.126, 8.206, 12.121], [0.931, 8.478, 11.819], [10.026, 10.475, 7.41], [7.742, 0.362, 9.994], [7.614, 9.796, 6.101], [3.198, 8.731, 6.611], [0.568, 2.601, 8.678], [3.008, 2.976, 13.096], [9.346, 1.275, 5.313], [4.679, 0.219, 12.138], [1.461, 1.271, 8.686], [9.196, 4.045, 5.445], [5.219, 0.402, 10.616], [6.41, 6.235, 9.786], [6.21, 7.024, 13.154], [6.15, 9.936, 8.257], [1.002, 10.329, 8.104], [10.102, 5.383, 13.613], [3.392, 6.002, 7.487], [3.493, 7.612, 7.763], [9.492, 4.561, 14.864], [0.441, 7.893, 5.81], [5.853, 1.203, 6.295], [0.282, 7.858, 7.452], [1.754, 5.787, 7.553], [6.083, 5.442, 6.752], [6.042, 7.609, 10.513], [3.073, 0.595, 11.987], [0.398, 6.431, 8.262], [9.341, 2.633, 6.234], [6.998, 5.086, 10.62], [3.338, 2.844, 10.481], [2.081, 8.043, 5.538], [0.166, 2.857, 7.136], [4.703, 9.292, 6.129], [2.914, 4.284, 9.777], [6.062, 10.117, 6.64], [10.09, 9.16, 5.229], [1.957, 8.848, 14.798], [6.029, 2.026, 8.756], [2.127, 3.925, 14.087], [9.2, 10.286, 6.005], [0.954, 9.407, 9.428], [1.403, 3.873, 9.234], [0.463, 8.194, 14.914], [9.614, 5.577, 7.667], [9.149, 8.557, 10.308], [2.621, 2.16, 11.755], [9.834, 2.37, 9.733], [6.267, 6.156, 8.195], [0.957, 4.554, 13.151], [4.55, 5.86, 6.286], [0.303, 6.814, 14.106], [10.116, 6.56, 5.298], [7.469, 5.895, 5.979], [5.995, 3.833, 6.756], [8.076, 2.392, 7.214], [6.246, 0.568, 9.424], [5.327, 1.112, 13.266], [9.087, 5.544, 6.09], [9.912, 1.914, 11.315], [3.85, 4.76, 8.456], [4.749, 9.074, 12.317], [0.484, 7.844, 16.537], [3.027, 5.486, 10.777], [0.272, 8.298, 10.402], [6.465, 2.39, 7.238], [8.902, 2.72, 12.193], [0.424, 6.766, 9.812], [8.464, 9.836, 10.992], [6.054, 5.423, 18.776], [7.822, 1.546, 18.191], [4.31, 1.305, 20.358], [7.802, 2.567, 21.937], [9.661, 9.163, 14.872], [0.762, 6.647, 18.238], [2.71, 4.228, 16.806], [6.048, 3.718, 22.366], [2.61, 5.418, 18.665], [6.037, 9.366, 16.735], [9.548, 5.153, 20.834], [9.796, 2.599, 17.886], [4.309, 6.555, 20.352], [9.554, 1.276, 22.311], [0.798, 1.31, 20.353], [4.304, 7.814, 21.934], [0.811, 10.493, 16.819], [4.307, 8.098, 16.488], [9.557, 8.968, 22.364], [7.805, 9.283, 20.551], [4.306, 9.282, 20.545], [6.03, 10.707, 18.531], [9.473, 5.39, 18.644], [4.302, 2.567, 21.937], [6.053, 2.694, 18.613], [4.29, 6.866, 18.257], [7.918, 10.723, 16.724], [6.066, 4.11, 17.218], [7.816, 8.152, 16.68], [0.799, 2.568, 21.936], [7.392, 9.283, 12.094], [0.798, 4.034, 20.544], [0.801, 7.818, 21.931], [2.646, 10.636, 18.67], [1.743, 3.054, 15.392], [9.356, 4.293, 16.804], [6.058, 1.277, 22.308], [4.301, 4.029, 20.542], [2.551, 6.525, 22.296], [9.554, 10.405, 20.837], [7.797, 6.56, 20.354], [2.55, 5.148, 20.832], [7.799, 4.033, 20.546], [0.793, 6.558, 20.351], [2.448, 2.639, 18.096], [3.027, 5.123, 14.732], [6.004, 7.94, 18.416], [9.468, 9.35, 17.073], [2.46, 7.93, 18.234], [2.552, 8.965, 22.362], [0.812, 5.123, 16.889], [4.31, 1.495, 18.168], [9.556, 7.937, 18.555], [6.052, 6.525, 22.31], [6.394, 9.508, 14.885], [6.052, 8.967, 22.367], [2.613, 9.346, 16.769], [6.057, 10.4, 20.84], [7.81, 1.31, 20.355], [0.861, 1.367, 18.271], [7.754, 6.848, 18.268], [6.05, 5.152, 20.836], [7.646, 5.455, 16.776], [9.549, 3.719, 22.364], [2.552, 1.276, 22.304], [7.803, 7.815, 21.938], [2.55, 3.717, 22.362], [4.17, 10.704, 16.551], [9.525, 10.693, 18.73], [0.804, 9.285, 20.54], [9.548, 6.526, 22.306], [2.555, 10.401, 20.837], [4.401, 6.497, 15.278], [9.066, 5.647, 12.464], [4.309, 1.56, 14.904], [4.468, 5.449, 16.807], [1.22, 10.283, 12.102], [8.673, 4.325, 11.207], [7.738, 8.222, 14.67], [4.498, 2.895, 16.552], [7.654, 2.923, 16.599], [1.012, 1.938, 11.69], [2.789, 7.002, 12.638], [7.799, 1.066, 14.144], [7.256, 5.648, 12.528]]}, "run_times": ["melt and quench of 2 cells with the learned potential PET-MAD, 64 runs (157 atoms): 1,957 to 4,808 s each on 4 vCPUs (AMD EPYC, Intel Xeon).", "r²SCAN relaxation, 126 runs (157 atoms): 85 to 944 s each on 16 vCPUs (AMD EPYC, Intel Xeon).", "HSE06 single point, 4 runs (157 atoms): 383 to 562 s each on 16 vCPUs (AMD EPYC)."]}